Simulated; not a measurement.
{"formula": "Na3LaNd2S6", "space_group": "C2/m", "property": "relaxed structure and formation energy", "method": {"name": "r²SCAN+rVV10", "program": "our DFT code"}, "notes": ["A learned potential took the relaxation's first steps, and DFT finished it. No distortion of lower symmetry was looked for, except any that an order of spins or orbitals brings, so the crystal may be unstable against one.", "The hull is built from a list of measured and predicted phases of these elements, in the same method. Most of those were relaxed by a learned potential and then loosely by DFT, which in a few left the potential's cell as it was.", "A label such as Na1 counts that element's sites, in the structure's order.", "The formation energy is relative to bcc Na, double hcp La, double hcp Nd and orthorhombic S₈.", "Our list of phases has no other structure of this formula, so none was compared.", "Nd is calculated as trivalent, with its 4f electrons held in the core, so their moment and levels are left out. Its PAW file is pslibrary's, regenerated with an added f projector that was set by agreement with VASP.", "Holding 4f in the core leaves false steps in formation energy from one lanthanide to the next. The energy above the hull mostly cancels these steps. A frozen 4f shell overstates the lanthanides' contraction. In our r²SCAN tests against measured cells, insulators' volumes were typically 2% too large with Pr or Nd and 1 to 2% too small with Dy to Tm, against 0.5% too large with Y, La or Lu.", "The gap in r²SCAN+rVV10 is usually too narrow, but the 4f levels that are left out, above all Pr's and Tb's, can really lie inside a wide gap, and make the real one narrower still."], "structure": {"cell": {"a": 7.172, "b": 12.424, "c": 6.997, "beta": 109.98}, "sites": [["Na", "2a", 0, 0, 0], ["Na", "4g", 0, 0.333, 0], ["La", "2d", 0, 0.5, 0.5], ["Nd", "4h", 0, 0.1667, 0.5], ["S", "4i", 0.2422, 0, 0.7387], ["S", "8j", 0.248, 0.3313, 0.7379]], "relaxed_in": "r²SCAN+rVV10", "before_relaxation": {"source": "a calculated one from the Alexandria database", "space_group": "C2/m", "cell": {"a": 7.216, "b": 12.499, "c": 7.099, "beta": 109.8}, "sites": [["Na", "2a", 0, 0, 0], ["Na", "4g", 0, 0.3326, 0], ["La", "2d", 0, 0.5, 0.5], ["Nd", "4h", 0, 0.1666, 0.5], ["S", "4i", 0.241, 0, 0.7341], ["S", "8j", 0.2462, 0.3315, 0.7333]]}}, "values": {"formation_energy_eV_per_atom": -2.1, "energy_above_hull_meV_per_atom": 1, "band_gap_eV": 2.58, "gap_is_direct": false, "least_direct_gap_eV": 2.82, "density_g_per_cm3": 3.9, "volume_Å3_per_atom": 24.41, "magnetic_order_without_4f_moments": "none", "dimensions_of_bonding": 3, "is_polar": false, "nearest_neighbours_Å": {"Nd–S": 2.84, "La–S": 2.88, "Na–S": 2.92}, "neighbours": {"Na1": "6 S (2 at 2.92 and 4 at 2.96 Å) [NaS₆ octahedron]", "Na2": "6 S (2 at 2.92 and 4 at 2.96 Å) [NaS₆ octahedron]", "La": "6 S at 2.88 Å [LaS₆ octahedron, angles 87 to 93°]", "Nd": "6 S (2 at 2.84 and 4 at 2.85 Å) [NdS₆ octahedron, angles 87 to 93°]", "S1": "2 Nd at 2.85 Å, 1 La at 2.88 Å and 3 Na (1 at 2.92 and 2 at 2.96 Å)", "S2": "2 Nd at 2.84 and 2.85 Å, 1 La at 2.88 Å and 3 Na (1 at 2.92 and 2 at 2.96 Å)"}, "lowest_mixture_of_other_formulas": [{"formula": "NaNdS2", "space_group": "R-3m", "share_of_atoms": 0.667, "formation_energy_eV_per_atom": -2.086, "structure_is_from": "the Materials Project"}, {"formula": "NaLaS2", "space_group": "R-3m", "share_of_atoms": 0.333, "formation_energy_eV_per_atom": -2.132, "structure_is_from": "the Materials Project"}], "energy_above_that_mixture_meV_per_atom": 1}, "notes_on_the_results": {"notes": ["Through its 6 S, each Na shares edges with 6 Na, 2 La and 4 Nd, and corners with 2 La and 4 Nd. Through its 6 S, La shares edges with 6 Na and 6 Nd, and corners with 6 Na. Through its 6 S, Nd shares edges with 6 Na, 3 La and 3 Nd, and corners with 6 Na.", "No moments survive from a start with parallel spins.", "The band gap is indirect, from a point near k = (0.17, 0.22, −0.05) to the zone-boundary point k = (0, 1, 0). The least direct gap lies at the zone-boundary point k = (0.5, 0.5, −0.5). Here k is in the reciprocal axes of the conventional cell."], "on_the_method": {"known_error": "On compounds with a large volume per atom in our tests, it missed measured formation enthalpies by 0.06 eV per atom and volumes by 1.7% on average. Its competing phases and elements may have used any of our builds. Put on one zero, their energies agreed within 0.13 meV per atom in nine of ten, but about one magnetic run in fifty ended in another state."}}, "run_times": {"relaxation_and_ground_state": ["The learned potential PET-OMat, first guess at the structure, which DFT may not use (12 atoms): 7 s on 4 vCPUs (AMD EPYC).", "Our DFT code, r²SCAN+rVV10 single point (12 atoms, 36 k-points, spin-polarised): 22 s on 4 vCPUs (Intel Xeon).", "Our DFT code, r²SCAN+rVV10 single point (12 atoms, 135 k-points): 9 s on 16 vCPUs (Intel Xeon).", "Our DFT code, r²SCAN+rVV10 relaxation (12 atoms, 36 k-points, 5 steps): 10 s on 16 vCPUs (Intel Xeon).", "Our DFT code, r²SCAN+rVV10 single point with band energies (12 atoms, 36 k-points, bands at 66 k-points): 8 s on 16 vCPUs (Intel Xeon).", "Our DFT code, r²SCAN+rVV10 single point with band energies, 2 runs (12 atoms, 36 k-points): 17 s (bands at 28 k-points) and 19 s (bands at 23 k-points) on 4 vCPUs (Intel Xeon).", "Together these used 12 vCPU-minutes."]}}